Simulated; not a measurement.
{"formula": "HgAs2O6", "space_group": "P-31m", "property": "refractive index and optical absorption", "method": {"name": "r²SCAN by independent particles, moved to HSE06's gap, without excitons, local fields, phonons or spin–orbit coupling", "program": "dft", "known_error": "In our tests on 54 crystals with direct gaps over 1.2 eV, it missed the refractive index measured below the gap by 3% on average, while Abbe numbers were about a quarter too high, and absorption near the edge was often only half the measured."}, "notes": ["If p, d or f levels of Hg form a band edge, spin–orbit coupling mixes them, which can brighten a weak or forbidden transition, though not one that parity forbids, and can shrink the spread between polarisations.", "The onsets share the error of HSE06's gap. In our tests on 150 semiconductors to which it gave 1 to 4 eV, HSE06 missed the measured gap by 0.3 eV on average, and was up to about 1 eV too narrow in ionic ones.", "The remaining notes are on the crystal's structure and ground state.", "The gap in r²SCAN is typically 20 to 30% too narrow, by our tests."], "caution": "Some of these results are doubtful; see the notes after them.", "values": {"refractive_index_at_long_wavelengths": 2.0, "electronic_permittivity": 4.01, "refractive_index_at_589_nm": 2.05, "birefringence_at_long_wavelengths": 0.003, "birefringence_at_589_nm": 0.002, "abbe_number": 28, "onset_of_direct_absorption_at_1_per_μm_eV": 3.72, "onset_above_band_gap_eV": 1.12, "onset_of_direct_absorption_at_10_per_μm_eV": 4.58, "direct_absorption_at_589_nm_per_μm": 0, "efficiency_of_an_ideal_solar_cell_0.5_μm_thick_by_direct_absorption_percent": 0.5}, "structure": {"cell": {"a": 4.87, "c": 5.039}, "sites": [["Hg", "1a", 0, 0, 0], ["As", "2d", "1/3", "2/3", 0.5], ["O", "6k", 0.379, 0, 0.2968]], "relaxed_in": "r²SCAN", "starting_structure": "a measured one from the Crystallography Open Database"}, "ground_state": {"method": "r²SCAN", "program": "dft", "energy_above_hull_meV_per_atom": 0, "magnetic_order": "none"}, "notes_on_the_results": {"notes": ["Every transition is moved up by 1.21 eV, which makes the least direct gap 3.44 eV, as in HSE06. The band gap in HSE06 is 2.60 eV, and without phonons nothing is absorbed between the two.", "The transition across r²SCAN's least direct gap, at Γ, is forbidden or nearly so: its Kane energy 2|p|²/m is under 0.01 eV. The first transition at that point whose mean Kane energy is 1 eV or more lies 0.30 eV higher.", "Some polarisation reaches 1 per μm at 3.60 eV, and at 3.83 eV all of them do, a spread of 0.22 eV. By axis, it is first reached at 3.83 eV across c and 3.60 eV along c.", "Up to 10 eV, the mean ε₂, smoothed, has peaks of 3.0 at 6.3 eV and 3.5 at 7.4 eV.", "Sunlight (AM1.5G) offers 5.1 mA/cm² above the band gap of 2.60 eV, of which a film 500 nm thick on a mirror, with no reflection at its front, absorbs 0.3 by direct transitions. With only the radiative loss of a perfect absorber with that gap, a film's efficiency would be 0.5%. With so indirect a gap a real film also absorbs with a phonon's help, as silicon does, and could be far more efficient.", "Spin–orbit coupling, which is left out, narrows the least direct gap by 0.07 eV, and may move the onsets by as much."]}, "run_times": {"this_property": ["HSE06 single point with band energies (9 atoms, 5×5×5 k-mesh, bands at 6 k-points): 11 s on 16 vCPUs (AMD EPYC).", "r²SCAN single point with independent-particle optics, 2 runs (9 atoms, 6×6×6 k-mesh): 8 s (1 k-point for the optics, 13 empty bands) and 4.6 min (25 empty bands) on 4 vCPUs (AMD EPYC).", "Together these used 22 vCPU-minutes."]}}